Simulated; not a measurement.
{"formula": "InTeSe3", "space_group": "P2_1/m", "property": "surface energy and work function", "of": {"face": "(1 0 -1)", "termination": "Se, with Te at 0.77 Å beneath it as cut"}, "method": {"name": "r²SCAN+rVV10 on a slab", "program": "dft"}, "notes": ["The cut breaks 8.4 In–Se (2.92 Å) bonds per nm², for the two new faces together.", "The slab is bare and stoichiometric. A learned potential (PET-OMat) chose its cut and starting positions, from which r²SCAN+rVV10 relaxed it, with its middle held.", "The values leave out spin–orbit coupling."], "caution": "Some of these results are doubtful; see the notes after them.", "values": {"surface_energy_J_per_m2": null, "work_function_eV": null}, "structure": {"cell": {"a": 6.949, "b": 3.885, "c": 10.322, "beta": 92}, "sites": [["In", "2e", 0.2238, 0.25, 0.0188], ["Te", "2e", 0.3395, 0.25, 0.6468], ["Se", "2e", -0.0731, 0.25, 0.8403], ["Se", "2e", 0.5812, 0.25, 0.142], ["Se", "2e", 0.7505, 0.25, 0.5205]], "relaxed_in": "r²SCAN+rVV10", "starting_structure": "a calculated one from the Alexandria database", "slab": {"atoms": 30, "thickness_A": 17.6, "surface_cell": {"a": 3.89, "b": 12.24, "gamma": 90.0}}}, "ground_state": {"method": "r²SCAN+rVV10", "program": "dft", "energy_above_hull_meV_per_atom": 63, "magnetic_order": "none"}, "notes_on_the_results": {"notes": ["More than 3.5 Å below the face, neighbouring atoms move 0.7 Å against each other as the slab relaxes, so it may no longer be a piece of this crystal. So its figures are unreliable, and none is given as a value.", "The remaining notes are on the crystal's structure and ground state.", "The crystal's relaxation moved far from the starting structure."], "on_the_method": {"known_error": "None applies, since it gives no value."}}, "run_times": {"this_property": ["The learned potential PET-OMat, first guess at the structure, which DFT may not use (10 atoms): 11 s on 4 vCPUs (AMD EPYC).", "The learned potential PET-OMat, screening and relaxations of candidate slabs, 3 runs (at most 112 atoms): from 47 s (1 face) to 12 min (14 faces) on 16 vCPUs (AMD EPYC), summing to 14 min.", "r²SCAN+rVV10 relaxation in a fixed cell, 3 runs (cell with vacuum): from 46 s (30 atoms, 30 k-points, 6 steps) to 1.7 min (20 atoms, 40 k-points, 11 steps) on 16 vCPUs (AMD EPYC), summing to 4.0 min.", "r²SCAN+rVV10 single point, 6 runs: from 25 s (10 atoms, 840 k-points) to 48 s (30 atoms, 70 k-points, cell with vacuum) on 16 vCPUs (AMD EPYC), summing to 3.0 min.", "Together these used 5.7 vCPU-hours.", "These runs were for 3 cuts of its faces together."]}}